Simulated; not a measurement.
{"formula": "Pb0.743Ge0.257Te", "space_group": "Fm-3m", "property": "random alloy", "of": {"alloy": "Pb1-xGexTe", "x": 0.257}, "method": {"name": "r²SCAN+rVV10 on a special quasirandom cell of 70 atoms, at 0 K and without the entropy of mixing; the gap is HSE06's without spin–orbit coupling, self-consistent on one k-point, plus what a dense mesh adds in the end members, and with degenerate band edges averaged", "program": "The DFT code, and icet 4.0 for the arrangement", "known_error": "In our tests on 56 compounds of Tl, Pb or Bi, HSE06 without spin–orbit coupling missed the measured gap by 0.5 eV on average, and was usually too wide."}, "notes": ["A point with no name holds a band edge of an end member, and in the alloy may lie on a valley's slope.", "The distances are means over each shared site's 6 nearest atoms in the structure that is given, and leave out any bond that the cell has formed since.", "The formation energy is relative to diamond Ge, fcc Pb and trigonal Te.", "Our list of phases has no other structure of this formula, so none was compared.", "Coordinates of k are in the reciprocal axes of the conventional cell."], "caution": "Some of these results are doubtful; see the notes after them.", "values": {"band_gap_eV": 1.24, "band_gap_with_spin_orbit_eV": null, "gap_type": "direct", "valence_top_at": "L", "conduction_bottom_at": "L", "gaps_to_the_conduction_edge_at_other_points_eV": {"near k = (0.47, 0.47, 0.33)": 1.39}, "bowing_at_this_x_eV": null, "end_members_gaps_in_this_structure_eV": {"PbTe": 1.15, "GeTe": 0.42}, "mixing_energy_meV_per_atom": 20.2, "interaction_parameter_eV_per_shared_site": 0.212, "formation_energy_eV_per_atom": -0.348, "density_g_per_cm3": 7.62, "volume_Å3_per_atom": 32.72, "volume_above_vegards_law_percent": 2.2, "mean_lengths_of_the_given_structures_bonds_Å": {"Pb–Te": 3.24, "Ge–Te": 3.11}}, "structure": {"cell": {"a": 6.397}, "sites": [[{"Pb": 0.743, "Ge": 0.257}, "4a", 0, 0, 0], ["Te", "4b", 0.5, 0.5, 0.5]], "relaxed_in": "r²SCAN+rVV10", "starting_structure": "one between the relaxed PbTe and GeTe, both begun in the structure of PbTe, which is a measured one from the Crystallography Open Database"}, "ground_state": {"method": "r²SCAN+rVV10", "program": "dft", "energy_above_hull_meV_per_atom": 33}, "notes_on_the_results": {"notes": ["The cell didn't keep the structure that is given, since the atoms of one kind of site moved 0.10 Å together, so its values are those of a distorted form.", "The gap lies 0.3 eV above the line between the end members', which may come from a distortion that they weren't free to make, or from so small a cell's lack of the clusters that would narrow it.", "The gap with spin–orbit coupling has no value, since the coupling may have inverted r²SCAN+rVV10's bands, whose gap is 1.09 eV without it. Taken as it stands, the coupling's change of −0.60 eV would give 0.64 eV.", "The bowing has no value, since the cell left the end members' symmetry. Taken as they stand, the gaps would give −1.45 eV.", "By a learned potential, GeTe would distort in this structure and gain 23 meV per atom. Its energy and volume leave that out, while the alloy's cell was free to distort, so the mixing energy may be too low, and the departure from Vegard's law may be the distortion's.", "Among measured and predicted phases the hull is of PbTe (Fm-3m) and GeTe (R-3m), and lies 13 meV per atom below the end members in this structure, from which the mixing energy is taken.", "The structure is the supercell's average, in PbTe's symmetry, and the atoms lie up to 0.34 Å from its sites. A learned potential took the relaxation's first steps, and DFT finished it."]}, "run_times": {"this_property": ["r²SCAN+rVV10 single point, 7 runs (2 atoms): from 1 s (9×9×9 k-mesh) to 11 s (6×6×6 k-mesh, spin-polarised) on 4 vCPUs, summing to 41 s.", "r²SCAN+rVV10 relaxation, 2 runs (2 atoms): 10 s (5×5×5 k-mesh, 5 steps) and 10 s (7×7×7 k-mesh, 4 steps) on 4 vCPUs (Intel Xeon).", "r²SCAN+rVV10 relaxation (70 atoms, 2×2×2 k-mesh, 10 steps): 39 min on 16 vCPUs (Intel Xeon).", "r²SCAN+rVV10 single point with band energies, 10 runs (2 atoms): from 1 s (432 k-points, bands at 4 k-points) to 8 s (5×5×5 k-mesh, bands at 13 k-points) on 4 vCPUs, summing to 31 s.", "r²SCAN+rVV10 single point with band energies (70 atoms, 1 k-point, bands at 16 k-points): 8.1 min on 16 vCPUs (AMD EPYC).", "r²SCAN+rVV10+SOC single point with band energies, 4 runs (2 atoms): from 8 s (35 k-points, bands at 5 k-points) to 38 s (5×5×5 k-mesh, with a search for the band edges) on 4 vCPUs (Intel Xeon), summing to 72 s.", "r²SCAN+rVV10+SOC single point with band energies (70 atoms, 1 k-point, bands at 1 k-point): 39 min on 16 vCPUs (AMD EPYC).", "The learned potential PET-MAD, first guess at the structure, which DFT may not use (2 atoms): 9 s on 4 vCPUs (Intel Xeon).", "The learned potential PET-MAD, relaxations of the shaken end members, with the choice of their supercell (70 atoms): 26 s on 4 vCPUs (AMD EPYC).", "HSE06 single point with band energies, 4 runs (2 atoms, bands at 5 k-points): from 9 s (35 k-points) to 15 s (7×7×7 k-mesh) on 16 vCPUs, summing to 50 s.", "icet and the learned potential PET-MAD, search for a special quasirandom structure, and its relaxation to start DFT from (70 atoms): 72 s on 4 vCPUs (AMD EPYC).", "HSE06 single point with unfolded bands (70 atoms, 1 k-point, bands at 2 k-points): 21 min on 32 vCPUs (Intel Xeon).", "Together these used 35 vCPU-hours.", "Of these, the runs added for a random alloy's supercell used 35 vCPU-hours.", "Its runs, timed or not, include those on its pure end members."]}}